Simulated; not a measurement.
{"formula": "Cu2Ag5", "space_group": "I4/mmm", "property": "plasma frequency and Fermi velocity", "method": {"name": "r²SCAN", "program": "The DFT code and BoltzTraP2 26.3.1", "known_error": "In our tests on 28 metals, its plasma frequencies missed the measured ones by 13% in the median and were mostly too high, most of all in the magnets Fe and FeSn, at 1.7 and 2.6 times the measured."}, "notes": ["BoltzTraP2 interpolated the bands from 2990 irreducible k-points. The sums over the Fermi surface are at 300 K, without spin–orbit coupling. The plasma frequency is Drude's, unscreened. All electrons are taken to have one mean free path λ, which isn't calculated. Correlations that make electrons heavier are left out."], "structure": {"cell": {"a": 2.869, "c": 26.568}, "sites": [["Cu", "4e", 0, 0, 0.2761], ["Ag", "2a", 0, 0, 0], ["Ag", "4e", 0, 0, 0.1574], ["Ag", "4e", 0, 0, 0.4214]], "relaxed_in": "r²SCAN", "starting_structure": "a calculated one from the Open Quantum Materials Database"}, "values": {"plasma_frequency_eV": 8.5, "rms_fermi_velocity_1e5_m_per_s": 12.7, "resistivity_times_mean_free_path_1e-16_ohm_m2": 8.87, "lowest_plasma_frequency_eV": 8.35, "highest_plasma_frequency_eV": 8.58, "resistivity_times_mean_free_path_along_best_axis_1e-16_ohm_m2": 8.51, "resistivity_times_mean_free_path_along_worst_axis_1e-16_ohm_m2": 9.67}, "ground_state": {"method": "r²SCAN", "program": "dft", "energy_above_hull_meV_per_atom": 45, "magnetic_order": "none"}, "notes_on_the_results": {"notes": ["The plasma frequency is 8.58 eV in the ab plane and 8.35 along c, with a root mean square of 8.50. On their own k-mesh, these sums have 0.27 states per eV and atom at the Fermi level.", "The resistivity times λ is 8.51 × 10⁻¹⁶ Ω m² in the ab plane and 9.67 along c, with a harmonic mean of 8.87."]}, "run_times": {"this_property": ["r²SCAN single point with band energies, 2 runs (7 atoms, 400 k-points): 13 s (bands at 80 k-points) and 18 s (bands at 198 k-points) on 4 vCPUs (AMD EPYC).", "r²SCAN single point with band energies, 10 runs (7 atoms, 400 k-points): from 10 s (bands at 320 k-points) to 19 s (bands at 997 k-points) on 16 vCPUs (AMD EPYC), summing to 2.2 min.", "BoltzTraP2, band interpolation and Boltzmann transport, 5 runs (7 atoms, 7 bands): from 15 s (80 irreducible k-points) to 78 s (2,990 irreducible k-points) on 4 vCPUs (AMD EPYC), summing to 2.4 min.", "Together these used 48 vCPU-minutes."]}}